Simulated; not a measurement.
{"formula": "PmY2In3Te6", "space_group": "C2/m", "property": "relaxed structure and formation energy", "method": {"name": "r²SCAN+rVV10", "program": "our DFT code"}, "notes": ["A learned potential took the relaxation's first steps, and DFT finished it. No distortion of lower symmetry was looked for, except any that an order of spins or orbitals brings, so the crystal may be unstable against one.", "The values with spin–orbit coupling rest on a further run, with no atom moved. All the others leave it out. In our tests on six compounds, our DFT code and VASP differed by 0.01 eV per atom on average in the coupling's effect on the formation energy. The coupling's change in the states at the Fermi level is from a coarse mesh of k-points, which in our tests left it up to 0.06 per eV per atom off.", "The hull is built from a list of measured and predicted phases of these elements, in the same method. Most of those were relaxed by a learned potential and then loosely by DFT, which in a few left the potential's cell as it was.", "The density takes Pm's mass number as 145.", "A label such as In1 counts that element's sites, in the structure's order.", "Our list of phases has no other structure of this formula, so none was compared.", "Pm is calculated as trivalent, with its 4f electrons held in the core, so their moment and levels are left out. Its PAW file is pslibrary's, regenerated with an added f projector that was set by agreement with VASP.", "Holding 4f in the core leaves false steps in formation energy from one lanthanide to the next. The energy above the hull mostly cancels these steps. A frozen 4f shell overstates the lanthanides' contraction. In our r²SCAN tests against measured cells, insulators' volumes were typically 2% too large with Pr or Nd and 1 to 2% too small with Dy to Tm, against 0.5% too large with Y, La or Lu.", "Promethium has no stable isotope, so this crystal is radioactive.", "Its values with spin–orbit coupling are our DFT code's without it, plus the changes that VASP finds in r²SCAN, since our DFT code can't add it with our PAW files that hold 4f electrons in the core."], "caution": "Some of these results are doubtful; see the notes after them.", "values": {"formation_energy_eV_per_atom": -1.147, "energy_above_hull_meV_per_atom": 26, "band_gap_eV": 0.0, "states_at_fermi_level_per_eV_per_atom": 0.016, "unenhanced_sommerfeld_coefficient_mJ_per_K2_per_mol_of_atoms": 0.04, "density_g_per_cm3": 5.89, "volume_Å3_per_atom": 33.66, "magnetic_order_without_4f_moments": "none", "formation_energy_with_spin_orbit_eV_per_atom": -1.133, "band_gap_with_spin_orbit_eV": 0.0, "states_at_fermi_level_with_spin_orbit_per_eV_per_atom": 0.017, "dimensions_of_bonding": 3, "is_polar": false, "nearest_neighbours_Å": {"Y–Te": 3.09, "Pm–Te": 3.14, "In–Te": 3.35}, "neighbours": {"Pm": "6 Te (2 at 3.14 and 4 at 3.15 Å) [PmTe₆ octahedron]", "Y": "6 Te (2 at 3.09 and 4 at 3.10 Å) [YTe₆ octahedron]", "In1": "6 Te (2 at 3.35 and 4 at 3.38 Å) [InTe₆ octahedron, angles 81 to 99°]", "In2": "6 Te (2 at 3.35 and 4 at 3.38 Å) [InTe₆ octahedron, angles 81 to 100°]", "Te1": "2 Y at 3.09 Å, 1 Pm at 3.14 Å and 3 In (1 at 3.35 and 2 at 3.38 Å)", "Te2": "2 Y at 3.10 Å, 1 Pm at 3.15 Å and 3 In (1 at 3.35 and 2 at 3.38 Å)"}, "lowest_mixture_of_other_formulas": [{"formula": "Y2Te3", "space_group": "Fddd", "share_of_atoms": 0.417, "formation_energy_eV_per_atom": -1.685, "structure_is_from": "the Materials Project"}, {"formula": "In4Te3", "space_group": "Pnnm", "share_of_atoms": 0.292, "formation_energy_eV_per_atom": -0.377, "structure_is_from": "the Materials Project"}, {"formula": "Pm2Te3", "space_group": "Pnma", "share_of_atoms": 0.208, "formation_energy_eV_per_atom": -1.732, "structure_is_by_analogy": true}, {"formula": "In", "share_of_atoms": 0.083}], "energy_above_that_mixture_meV_per_atom": 26}, "structure": {"cell": {"a": 7.628, "b": 13.208, "c": 8.411, "beta": 107.58}, "sites": [["Pm", "2a", 0, 0, 0], ["Y", "4g", 0, 0.3331, 0], ["In", "2d", 0, 0.5, 0.5], ["In", "4h", 0, 0.165, 0.5], ["Te", "4i", 0.265, 0, 0.7777], ["Te", "8j", 0.2443, 0.1695, 0.2244]], "relaxed_in": "r²SCAN+rVV10", "before_relaxation": {"source": "a calculated one from the Alexandria database", "space_group": "C2/m", "cell": {"a": 7.697, "b": 13.332, "c": 8.501, "beta": 107.57}, "sites": [["Pm", "2a", 0, 0, 0], ["Y", "4g", 0, 0.3331, 0], ["In", "2d", 0, 0.5, 0.5], ["In", "4h", 0, 0.1648, 0.5], ["Te", "4i", 0.2656, 0, 0.7798], ["Te", "8j", 0.2436, 0.1694, 0.2221]]}}, "notes_on_the_results": {"notes": ["The states at the Fermi level are averaged over about 0.1 eV. The mesh of k-points doesn't resolve so few, so they and the Sommerfeld coefficient are only rough.", "Through its 6 Te, Pm shares edges with 6 Y and 6 In, and corners with 6 In. Through its 6 Te, Y shares edges with 3 Pm, 3 Y and 6 In, and corners with 6 In. Through its 6 Te, each In shares edges with 2 Pm, 4 Y and 6 In, and corners with 2 Pm and 4 Y.", "The formation energy is relative to double hcp Pm, hcp Y (ferromagnetic in r²SCAN+rVV10, unlike the real metal; the moments lower that metal by about 40 meV per Y atom), fcc In and trigonal Te.", "No lower state came from starting with parallel spins.", "It has no gap, as the valence and conduction bands overlap, by at least 0.03 eV.", "In VASP's r²SCAN it has no gap with spin–orbit coupling, as the valence and conduction bands overlap by at least 0.07 eV. Without it there is none, as they overlap by at least 0.03 eV. The two overlaps come from different k-points, so a change in them needn't all be the coupling's.", "Its bands, in r²SCAN+rVV10, touch or overlap only slightly, and that functional can close a real gap."], "on_the_method": {"known_error": "On compounds with a large volume per atom in our tests, it missed measured formation enthalpies by 0.06 eV per atom and volumes by 1.7% on average. Its competing phases and elements may have used any of our builds. Put on one zero, their energies agreed within 0.13 meV per atom in nine of ten, but about one magnetic run in fifty ended in another state."}}, "run_times": {"relaxation_and_ground_state": ["The learned potential PET-OMat, first guess at the structure, which DFT may not use (12 atoms): 14 s on 4 vCPUs (Intel Xeon).", "Our DFT code, r²SCAN+rVV10 single point (12 atoms, 3×3×3 k-mesh, spin-polarised): 36 s on 4 vCPUs (Intel Xeon).", "Our DFT code, r²SCAN+rVV10 single point, 4 runs (12 atoms): from 9 s (100 k-points, light settings) to 18 s (100 k-points, spin-polarised, light settings) on 16 vCPUs (Intel Xeon), summing to 62 s.", "Our DFT code, r²SCAN+rVV10 relaxation, 2 runs (12 atoms): 10 s (48 k-points, 6 steps) and 28 s (240 k-points, 2 steps) on 16 vCPUs (Intel Xeon).", "Our DFT code, r²SCAN+rVV10 single point with band energies, 2 runs (12 atoms, 63 k-points): 12 s (bands at 45 k-points) and 28 s (bands at 119 k-points) on 16 vCPUs (Intel Xeon)."]}}